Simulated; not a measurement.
{"material": "amorphous SiO₂/largely crystalline HfO₂ with an oxide layer of 75% Nd and 25% In", "family": "dipole layers between amorphous silica and largely crystalline hafnia", "design": {"dopant": "In", "codopant": "Nd", "share": 75}, "added_cations_1e14_per_cm2": {"In": 1.81, "Nd": 5.44}, "method": "Learned potentials made this structure. NEP89 quenched the two films, and PET-MAD relaxed them, and then, with every mass set to 25 u, melted the middle of the stack at 5000 K, held it at 3200 K for 4.5 ps, cooled it to 1400 K in 9 ps and then to 100 K, and relaxed it. r²SCAN in our DFT code at 500 eV (PAW, Γ point, dipole correction) then relaxed it for up to 12 steps, towards 0.12 eV/Å. Atoms tagged 0 stayed where the potentials put them, and those tagged 2 moved as one body. The undoped stacks' and crystalline oxides' values were calculated beforehand in our DFT code, with the same PAW files. A threshold shift is the vacuum step of a blank, which is the same stack with a layer of HfO₂, less this stack's. The learned potential is poor for open 4f shells, so it melted La in place of Nd, and only the DFT relaxation tells the two apart. There Nd is trivalent, with its 4f electrons held in the core, so their levels are left out of the gap.", "check_against_measurements": "This method missed its check: for six elements, differences between mean shifts were 0.32 V off, where 0.25 was allowed and predicting no change gives 0.44. That supports a large change's direction, and not its size. The other quantities are unchecked. No measured shift was compared for In. No measured shift was compared for Nd.", "limits": "There is no silicon channel, gate metal or fixed charge, and the layer was put at the interface by hand. The potentials have no explicit long-range electrostatics. PET-MAD's energies favour large dipoles more than r²SCAN's do, so it probably exaggerates differences between layers. The slab's free faces can set its gap. The melt's height is fixed by an assumed volume for each oxide, which the added thickness mostly repeats.", "note": "This is one small glass. Its step scatters from glass to glass by 0.6 to 1.2 V, depending on the layer, so only the mean of many is a prediction. A state's shares are as our DFT code divides it among the atoms, and another division would give other shares.", "caution": "Some of these results are doubtful; see the notes after them.", "zero_of_the_shifts": "The blank only adds HfO₂ to HfO₂, which should shift nothing, yet its vacuum step lies 0.26 ± 0.05 V from that of the stack with no layer, for an unknown cause. So the zero of these shifts is unsure by about that much, and those from the blank were mostly more negative than the measured ones.", "threshold_shift_of_all_cells_V": {"mean": -0.506, "standard_error": 0.07, "cells": 128, "mean_from_the_stack_with_no_layer": -0.242}, "r2SCAN": {"vacuum_step_hafnia_less_silica_eV": -1.172, "slab_gap_eV": 2.933, "highest_filled_state_shares": {"O": 0.95, "Si": 0.0, "Hf": 0.05, "Nd": 0.0, "In": 0.0}, "lowest_empty_state_shares": {"O": 0.5, "Si": 0.04, "Hf": 0.02, "Nd": 0.04, "In": 0.4}, "threshold_shift_V": 0.405, "largest_force_left_eV_per_angstrom": 0.105, "dopants": {"In": {"effective_coordination_number": 3.9, "oxygen_bond_angstrom": 2.074, "share_of_its_oxygens_on_Si": 0.62, "share_of_its_oxygens_on_Hf": 0.5}, "Nd": {"effective_coordination_number": 5.91, "oxygen_bond_angstrom": 2.434, "share_of_its_oxygens_on_Si": 0.48, "share_of_its_oxygens_on_Hf": 0.66}}, "Si_O_Si_bridges": 39, "oxygens_on_one_Si": 18, "O_O_bonds": 0}, "structure_from_the_learned_potentials": {"cell_angstrom": [10.5, 10.5, 30.0], "elements": "O Si Si O O Si Si O O Si O O O O O O Si Si O O O O O Si O O O O O Si O O Si Si Si O O O O O Si O Si O O Si O Si O O O O O O Si Si Si O Si O Si O O O O O Si Si Si O O O O O Hf O O O O O Hf O Hf O Hf O O O O Hf O O O O O Hf O Hf Hf O Hf O O Hf Hf O O O O Hf O O Hf O O Hf Hf O Hf Hf O Hf Hf O O O Hf O O O O Hf O Hf O O Hf Hf O O O O O O O O O O Nd Nd Nd In O Nd O O O O O O In Nd O Nd", "tags": "10001001011011011111001100001111101001110010110010011001110010110010011122221221212122121122222112222121121211221221121211111121211221122211111111111111111111111111", "positions_angstrom": [[1.217, 2.944, 11.425], [0.858, 0.258, 6.873], [0.683, 7.931, 6.525], [0.767, 7.976, 8.155], [4.468, 5.111, 17.262], [5.648, 7.048, 6.779], [1.409, 3.101, 6.938], [6.818, 9.364, 9.843], [6.904, 7.275, 5.727], [7.238, 1.474, 12.287], [1.423, 0.648, 13.95], [8.52, 2.298, 8.4], [3.759, 6.963, 19.583], [8.425, 1.213, 13.402], [2.857, 6.079, 8.244], [6.228, 0.232, 12.106], [6.496, 7.608, 12.799], [5.04, 9.07, 15.351], [1.427, 8.114, 15.623], [10.398, 8.743, 12.79], [10.346, 3.455, 6.68], [1.143, 9.414, 5.991], [2.95, 1.524, 10.173], [1.871, 2.448, 17.307], [4.306, 6.373, 6.123], [8.108, 4.556, 7.179], [7.948, 8.412, 7.812], [8.141, 2.042, 5.927], [7.942, 8.229, 12.213], [8.114, 2.98, 9.82], [9.861, 6.556, 11.445], [0.659, 5.372, 9.497], [5.738, 9.635, 10.998], [8.178, 8.204, 6.191], [9.473, 8.162, 11.567], [1.36, 10.481, 8.395], [1.685, 6.778, 5.997], [7.791, 1.769, 10.809], [5.382, 8.292, 11.83], [1.989, 9.368, 10.441], [8.206, 0.493, 6.481], [6.148, 6.028, 7.927], [9.99, 4.838, 15.274], [6.993, 0.261, 7.575], [3.703, 1.837, 14.268], [3.085, 0.04, 10.722], [1.627, 2.932, 8.525], [8.802, 3.104, 7.004], [9.993, 8.928, 10.194], [5.395, 8.51, 7.509], [6.852, 3.969, 9.43], [9.215, 3.955, 10.542], [2.401, 6.684, 10.938], [9.749, 0.4, 6.995], [2.838, 5.842, 6.65], [2.114, 2.909, 10.092], [9.719, 5.477, 10.198], [6.498, 6.021, 12.731], [6.639, 9.308, 8.244], [1.596, 1.596, 6.305], [3.052, 0.42, 13.861], [2.412, 4.269, 6.365], [4.486, 10.056, 10.096], [3.308, 5.167, 13.57], [9.667, 7.594, 6.001], [8.064, 9.692, 5.486], [2.281, 5.66, 9.713], [0.899, 9.18, 9.246], [7.376, 5.182, 8.496], [8.5, 6.06, 9.288], [9.951, 3.234, 14.798], [3.039, 4.269, 10.145], [4.647, 6.537, 22.703], [4.317, 8.286, 24.514], [3.169, 10.037, 24.088], [7.126, 4.787, 24.467], [6.302, 4.866, 20.833], [9.57, 8.29, 24.511], [7.169, 10.04, 22.508], [1.037, 8.055, 20.821], [0.505, 1.287, 22.981], [1.813, 0.97, 16.62], [5.762, 4.786, 22.989], [5.822, 1.383, 20.857], [3.172, 3.037, 24.085], [1.874, 4.792, 24.464], [3.375, 4.56, 20.376], [7.175, 6.531, 22.506], [8.727, 6.016, 19.224], [7.211, 10.159, 20.285], [4.645, 3.037, 22.695], [4.643, 10.04, 22.703], [9.896, 6.541, 22.698], [1.872, 1.287, 24.454], [9.569, 4.792, 24.514], [9.835, 1.464, 19.429], [8.399, 5.111, 15.043], [8.425, 6.537, 24.091], [5.76, 1.289, 22.993], [9.567, 1.283, 24.509], [8.423, 3.038, 24.096], [5.854, 8.463, 20.781], [1.919, 3.041, 22.502], [1.654, 9.758, 20.098], [1.069, 9.664, 16.857], [7.175, 3.038, 22.51], [6.126, 9.864, 18.482], [9.895, 3.041, 22.706], [0.274, 10.246, 18.672], [7.607, 10.263, 16.851], [9.889, 10.037, 22.693], [7.128, 8.287, 24.46], [7.847, 3.057, 14.711], [1.919, 10.034, 22.501], [1.924, 6.537, 22.501], [7.117, 2.956, 20.387], [4.905, 5.181, 19.203], [4.314, 1.292, 24.514], [4.507, 8.723, 18.889], [3.171, 6.536, 24.089], [3.195, 2.362, 18.263], [2.073, 6.214, 20.448], [10.182, 4.801, 18.88], [5.784, 3.282, 18.862], [8.815, 3.293, 19.34], [7.765, 8.341, 16.611], [0.51, 4.791, 22.987], [8.282, 0.505, 18.576], [1.876, 8.289, 24.458], [2.191, 3.577, 16.187], [8.445, 1.294, 20.887], [8.423, 10.036, 24.09], [7.126, 1.291, 24.469], [7.434, 6.958, 20.375], [6.177, 6.774, 18.772], [4.316, 4.783, 24.508], [0.509, 8.291, 22.983], [5.758, 8.288, 22.989], [10.304, 5.124, 16.817], [2.422, 8.9, 18.221], [3.595, 10.2, 20.006], [7.402, 1.923, 16.185], [0.541, 4.861, 20.792], [6.06, 4.076, 15.171], [4.684, 8.12, 16.634], [5.854, 10.395, 15.742], [3.653, 9.573, 14.612], [0.914, 1.145, 20.756], [2.312, 6.121, 16.579], [1.705, 3.24, 13.676], [1.902, 7.164, 13.033], [10.001, 10.391, 13.992], [1.341, 6.012, 18.608], [4.963, 2.623, 16.63], [0.673, 5.505, 14.362], [0.588, 2.787, 18.28], [9.647, 10.239, 15.993], [5.976, 8.066, 14.333], [6.608, 2.835, 12.95], [8.442, 8.626, 20.354], [5.221, 4.554, 13.333], [3.364, 2.21, 20.535], [3.287, 10.496, 12.314], [6.754, 6.457, 16.474]]}, "structure_after_r2SCAN": {"cell_angstrom": [10.5, 10.5, 30.0], "elements": "O Si Si O O Si Si O O Si O O O O O O Si Si O O O O O Si O O O O O Si O O Si Si Si O O O O O Si O Si O O Si O Si O O O O O O Si Si Si O Si O Si O O O O O Si Si Si O O O O O Hf O O O O O Hf O Hf O Hf O O O O Hf O O O O O Hf O Hf Hf O Hf O O Hf Hf O O O O Hf O O Hf O O Hf Hf O Hf Hf O Hf Hf O O O Hf O O O O Hf O Hf O O Hf Hf O O O O O O O O O O Nd Nd Nd In O Nd O O O O O O In Nd O Nd", "tags": "10001001011011011111001100001111101001110010110010011001110010110010011122221221212122121122222112222121121211221221121211111121211221122211111111111111111111111111", "positions_angstrom": [[1.277, 2.844, 11.367], [0.858, 0.258, 6.873], [0.683, 7.931, 6.525], [0.767, 7.976, 8.155], [4.767, 4.813, 16.984], [5.648, 7.048, 6.779], [1.409, 3.101, 6.938], [6.897, 9.332, 9.824], [6.904, 7.275, 5.727], [7.305, 1.324, 12.177], [1.66, 0.614, 13.688], [8.52, 2.298, 8.4], [4.24, 6.641, 19.312], [8.554, 1.078, 13.222], [2.857, 6.079, 8.244], [6.279, 0.095, 12.059], [6.599, 7.48, 12.639], [5.211, 8.927, 15.193], [1.76, 7.742, 15.376], [10.517, 8.642, 12.749], [10.346, 3.455, 6.68], [1.143, 9.414, 5.991], [3.065, 1.492, 10.116], [2.244, 2.064, 17.037], [4.306, 6.373, 6.123], [8.108, 4.556, 7.179], [7.948, 8.412, 7.812], [8.141, 2.042, 5.927], [8.028, 8.156, 12.136], [8.107, 2.965, 9.812], [9.942, 6.495, 11.425], [0.688, 5.318, 9.481], [5.76, 9.531, 10.931], [8.178, 8.204, 6.191], [9.559, 8.098, 11.539], [1.36, 10.481, 8.395], [1.685, 6.778, 5.997], [7.788, 1.678, 10.696], [5.465, 8.126, 11.671], [2.019, 9.368, 10.41], [8.206, 0.493, 6.481], [6.148, 6.028, 7.927], [10.239, 4.591, 15.091], [6.993, 0.261, 7.575], [3.975, 1.722, 14.083], [3.182, -0.019, 10.616], [1.627, 2.932, 8.525], [8.802, 3.104, 7.004], [10.021, 8.922, 10.188], [5.395, 8.51, 7.509], [6.852, 3.969, 9.43], [9.216, 3.918, 10.554], [2.452, 6.654, 10.916], [9.749, 0.4, 6.995], [2.838, 5.842, 6.65], [2.182, 2.859, 10.052], [9.75, 5.426, 10.182], [6.646, 5.889, 12.626], [6.639, 9.308, 8.244], [1.596, 1.596, 6.305], [3.284, 0.317, 13.709], [2.412, 4.269, 6.365], [4.554, 9.957, 9.95], [3.475, 5.024, 13.607], [9.667, 7.594, 6.001], [8.064, 9.692, 5.486], [2.308, 5.63, 9.713], [0.899, 9.18, 9.246], [7.376, 5.182, 8.496], [8.527, 6.029, 9.285], [10.181, 3.014, 14.553], [3.082, 4.232, 10.118], [5.154, 6.162, 22.38], [4.824, 7.911, 24.19], [3.675, 9.662, 23.765], [7.632, 4.412, 24.144], [6.754, 4.497, 20.509], [10.077, 7.914, 24.188], [7.675, 9.665, 22.185], [1.509, 7.698, 20.52], [1.011, 0.912, 22.658], [2.129, 0.607, 16.321], [6.268, 4.411, 22.666], [6.258, 1.02, 20.536], [3.678, 2.661, 23.762], [2.38, 4.417, 24.141], [3.832, 4.201, 20.059], [7.681, 6.156, 22.183], [9.238, 5.651, 19.017], [7.66, 9.796, 19.982], [5.151, 2.662, 22.372], [5.15, 9.664, 22.38], [10.402, 6.165, 22.375], [2.379, 0.912, 24.131], [10.076, 4.417, 24.191], [10.25, 1.106, 19.15], [8.659, 4.93, 14.989], [8.931, 6.162, 23.768], [6.266, 0.914, 22.669], [10.074, 0.908, 24.186], [8.93, 2.663, 23.773], [6.315, 8.093, 20.459], [2.426, 2.666, 22.178], [2.074, 9.424, 19.814], [1.389, 9.306, 16.618], [7.681, 2.662, 22.186], [6.522, 9.529, 18.21], [10.402, 2.666, 22.382], [0.619, 9.858, 18.424], [7.882, 10.011, 16.585], [10.396, 9.662, 22.37], [7.635, 7.912, 24.136], [8.058, 2.906, 14.516], [2.426, 9.659, 22.177], [2.43, 6.161, 22.178], [7.538, 2.595, 20.05], [5.34, 4.839, 18.89], [4.82, 0.916, 24.19], [4.879, 8.433, 18.625], [3.678, 6.161, 23.766], [3.573, 1.948, 17.972], [2.55, 5.866, 20.134], [10.649, 4.43, 18.631], [6.16, 2.929, 18.54], [9.234, 2.942, 19.041], [8.021, 8.141, 16.186], [1.017, 4.416, 22.663], [8.652, 0.215, 18.288], [2.383, 7.914, 24.135], [2.539, 3.231, 15.951], [8.899, 0.928, 20.609], [8.929, 9.661, 23.767], [7.632, 0.916, 24.145], [7.89, 6.597, 20.049], [6.677, 6.355, 18.404], [4.822, 4.408, 24.185], [1.015, 7.915, 22.66], [6.264, 7.913, 22.666], [10.753, 4.802, 16.582], [2.799, 8.627, 17.96], [4.016, 9.896, 19.744], [7.64, 1.726, 15.945], [1.042, 4.48, 20.496], [6.322, 3.954, 14.997], [4.952, 7.904, 16.441], [6.037, 10.245, 15.591], [3.81, 9.468, 14.507], [1.405, 0.825, 20.434], [2.643, 5.671, 16.264], [1.951, 3.1, 13.532], [1.864, 7.044, 13.036], [10.229, 10.412, 13.828], [1.793, 5.669, 18.323], [5.28, 2.374, 16.359], [0.862, 5.256, 14.118], [0.972, 2.419, 17.996], [9.975, 10.016, 15.797], [6.078, 7.93, 14.153], [6.714, 2.694, 12.838], [8.886, 8.268, 19.99], [5.362, 4.405, 13.209], [3.841, 1.863, 20.239], [3.547, 10.36, 12.178], [6.9, 6.264, 16.102]]}, "notes_on_the_results": {"known_limit": "Where our DFT code holds a lanthanide's 4f shell in the core, it uses pslibrary's PAW files with an added f projector. That projector was set by agreement with VASP, so a repeat in VASP isn't wholly independent. "}, "run_times": ["melt and quench of 2 cells with the learned potential PET-MAD, 64 runs (164 atoms): 2,383 to 6,488 s each on 4 vCPUs (AMD EPYC, Intel Xeon).", "r²SCAN relaxation in our DFT code, 128 runs (164 atoms): 178 to 1,226 s each on 16 vCPUs (AMD EPYC, Intel Xeon).", "HSE06 single point in our DFT code, 4 runs (164 atoms): 500 to 1,017 s each on 16 vCPUs (AMD EPYC, Intel Xeon)."]}